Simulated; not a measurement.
{"property": "hyperfine couplings of a paramagnetic defect, as ESR and ENDOR would see them", "host": "monoclinic HfO₂", "formula": "HfO2", "defect": "C on a site of O", "symbol": "C_O", "charge": -1, "spin_S": "1/2", "lies_on": "site 1 of O's 2 kinds (4 Hf at a mean 2.20 Å in the crystal)", "method": "Every coupling is calculated by DFT, and not measured, in the plane-wave PAW program VASP 6.6.1 (a patched build), with the tensors as in Szász, Hornos, Marsman and Gali (Phys. Rev. B 88, 075202). Each is under its method's name: the screened hybrid HSE06; DD-PBE0, an unscreened hybrid with a share of 1/ε∞ = 0.22 of exact exchange (with ε∞ from r²SCAN in our DFT code); the meta-GGA r²SCAN; or the GGA PBEsol. With less exact exchange a trapped carrier tends to spread further. The cell has 144 sites, on r²SCAN's lattice from our DFT code, with the Γ point alone, a cutoff of 400 eV and the PAW files C, Hf_sv and O. The starting structure and the spin came from an earlier search over sites, shapes and spins, in r²SCAN and HSE06 in our DFT code. HSE06 relaxed it at that spin, aiming at forces under 0.05 eV/Å. Each method was then made self-consistent at that one structure and spin, from HSE06's orbitals. The contact term includes VASP's perturbative term for the core's polarisation at C and O, which VASP finds with a GGA's potential in every method. It leaves out the frozen core's polarisation at Hf. No quadrupole coupling is given for Hf, as the field gradient there depends too much on the PAW file or on spin–orbit coupling. The calculation is scalar-relativistic, with no spin–orbit coupling, and so has no g shift and no orbital term. It has no vibrations either. Nuclear spins, moments and abundances are from EasySpin's table, after Stone (IAEA INDC(NDS)-0658 and 0650).", "lab_check": "For nuclei other than transition-metal guests' own, the method passed its check against 73 measured couplings of 45 centres: HSE06's median error in a coupling's size was 7%, with 65 within 30%. DD-PBE0's was 7%, r²SCAN's 10% and PBEsol's 19%. HSE06's median error in 16 measured quadrupole couplings' sizes was 8%, and 58 of 71 centres had the point group of their source's model. Signs weren't checked, and many of the measured values were read from abstracts or from others' tables. Another 8 measured centres have no finished calculation.", "known_error": "In tests in HSE06 on a few centres, the largest coupling of the atom with the most spin changed by up to 7% in a cell twice as large (5 centres, in SiC, AlN, Si₃N₄ and HfO₂), by up to 3% with a higher cutoff and finer grids (9 centres), and by under 1% when relaxed further (10). In the first two of those tests, weaker couplings changed by up to 11% and 6%. All of those were at the Γ point. For five more centres in smaller cells of InGaZnO₄, In₂O₃ and ZnO, three of them at a mean-value point, the higher cutoff and finer grids changed none by over 4%. In narrower gaps the spin reaches further, and the errors are larger: for Se⁺ in Si, in PBEsol, 512 sites on a mesh changed the nearest Si's coupling by about 20%, and a weaker one by over a factor of two. Each PAW file was tested on a few small radicals or free ions, against all-electron X2C in PySCF in the same functional, with the coupling's operator by our own code. Each isotope below has VASP's error in a for the worst test with s-like spin, and for the worst with pure p or d spin, whose a comes from polarisation alone, where there was such a test. Those errors are percentages of the all-electron HSE06 value, and a positive one lies on the side away from zero. With p or d spin, much of r²SCAN's and PBEsol's difference from HSE06 in a is this error in the core's treatment, so b and the atoms' spins compare the functionals more fairly. The field gradients weren't tested in that way. Quadrupole couplings of B, Zn, Ga, Ge and In may be somewhat off. Searching 61 defects again, with three times the random moves, found a lower state at 7 of their 183 stable charges (4%).", "definitions": "Couplings are for H = S·A·I, with the state's whole spin S, and include the sign of the isotope's magnetic moment. The isotropic part a is the contact term. The axial part b is half of the dipolar principal value of largest size, so an axial tensor has a + 2b along its axis and a − b across it. At g = 2, 28.0 MHz splits a line by 1 mT. Vzz is the electric field gradient's principal value of largest size, and η is |Vxx − Vyy|/|Vzz|. In the methods other than HSE06, b and Vzz are from the principal values whose axes lie nearest to HSE06's. An atom's spin is the net spin, in electrons, of all the space that is nearer to it than to any other atom, so a vacancy's is shared among its neighbours. The parts by angular momentum are those within its PAW sphere, which misses much of a diffuse orbital and can take in some of a neighbour's. Places are in Å from the defect's middle. They and the axes are in the Cartesian frame of the primitive cell below. A small v is a vacancy.", "notes": ["In the search this charge was never the lowest, at any Fermi level in the gap, so it would be seen only out of equilibrium, as after light or irradiation."], "structure_in_HSE06": {"in_words": "One C lies on a 4-fold site of O, with 4 Hf at 2.15 to 2.27 Å and 4 O at 2.66 to 2.69 Å.", "atoms_as_element_x_y_z_spin": ["C 0.00 0.00 0.00 0.69", "Hf 0.57 1.52 1.40 0.01", "Hf -1.64 -1.09 0.94 0.02", "Hf 0.99 -1.53 -1.23 0.00", "Hf -1.21 1.03 -1.62 0.09", "O -0.58 2.59 -0.25 0.02", "O -2.46 -0.43 -0.93 0.01", "O -0.51 -0.07 2.63 0.03", "O 0.36 -0.07 -2.67 0.03", "O -0.57 -2.73 -0.24 0.01", "O 2.32 0.41 1.69 0.01", "O 1.76 -2.22 0.67 0.03"]}, "spin_on_all_atoms_by_element": {"HSE06": {"C": 0.69, "Hf": 0.12, "O": 0.18}, "DD-PBE0": {"C": 0.69, "Hf": 0.12, "O": 0.18}, "r²SCAN": {"C": 0.68, "Hf": 0.12, "O": 0.2}, "PBEsol": {"C": 0.64, "Hf": 0.13, "O": 0.23}}, "isotopes": {"¹³C": {"I": "1/2", "γ/2π_MHz/T": 10.708, "natural_abundance_percent": 1.07, "tests_on_radicals": {"with s-like spin": {"all_electron_a_in_HSE06_MHz": 288, "VASP's_error_percent": {"HSE06": 1, "r²SCAN": 9, "PBEsol": 5}}, "with pure p spin": {"all_electron_a_in_HSE06_MHz": 83.2, "VASP's_error_percent": {"HSE06": 5, "r²SCAN": 40, "PBEsol": 19}}, "VASP's_error_in_b_in_HSE06_percent": 3}}, "¹⁷⁷Hf": {"I": "7/2", "γ/2π_MHz/T": 1.728, "Q_barn": 3.37, "natural_abundance_percent": 18.6, "tests_on_radicals": {"with pure d spin": "none", "with s-like spin": {"all_electron_a_in_HSE06_MHz": 511, "VASP's_error_percent": {"HSE06": 10, "r²SCAN": 10, "PBEsol": 12}}, "VASP's_error_in_b_in_HSE06_percent": -7}}, "¹⁷O": {"I": "5/2", "γ/2π_MHz/T": -5.774, "Q_barn": -0.0256, "natural_abundance_percent": 0.038, "tests_on_radicals": {"with s-like spin": {"all_electron_a_in_HSE06_MHz": -275, "VASP's_error_percent": {"HSE06": 3, "r²SCAN": 15, "PBEsol": 6}}, "with pure p spin": {"all_electron_a_in_HSE06_MHz": -58.8, "VASP's_error_percent": {"HSE06": 5, "r²SCAN": 69, "PBEsol": 19}}, "VASP's_error_in_b_in_HSE06_percent": 2}}}, "about_the_shells": "No symmetry was imposed on the runs. The approximate point group has those of the crystal's operations that keep the nearby atoms within 0.07 Å (0.2 Å in a flexible network, if its bonds match), and the main spins and their couplings within 15%, in HSE06 or on a mesh if one was run. Spins and tensors are averaged over it, since the supercell and its k-point often have less symmetry than the defect. Where they split like nuclei by more than that, the group found is too low. A shell is the nuclei of one element that lie about as far from the defect's middle and whose principal values match within about 5% of the largest, by symmetry or by chance. Its values are their mean, and its place, neighbours and axis are those of one of them. Only the defect's own atoms, those with the most spin and the most strongly coupled are given, and none that lies nearly as close to the defect's image in the next cell. The values are for one frozen structure, whose spin can be gathered on fewer atoms than ESR finds. A real centre that hops or tunnels between like distortions shows their average, and one on another of the host's sites may differ.", "approximate_point_group": "C1", "shells": [{"nucleus": "¹³C", "count": 1, "role": "the defect's own and the one with the most spin in HSE06", "place_Å": "0.00 0.00 0.00", "neighbours": "4 Hf at 2.15 to 2.27 Å", "spin_on_each_atom": {"HSE06": 0.695, "DD-PBE0": 0.691, "r²SCAN": 0.683, "PBEsol": 0.639}, "spin_in_its_sphere_in_HSE06": {"s": 0.015, "p": 0.338}, "isotropic_a_MHz": {"HSE06": 22.6, "DD-PBE0": 21.8, "r²SCAN": 72.3, "PBEsol": 29.2}, "core's_part_of_a_in_HSE06_MHz": -67.5, "axial_b_MHz": {"HSE06": 58.5, "DD-PBE0": 58.3, "r²SCAN": 59.7, "PBEsol": 53.3}, "principal_values_in_HSE06_MHz": [140, -36.6, -35.1], "axis_of_b_in_HSE06": "0.28 -0.49 0.82"}, {"nucleus": "¹⁷⁷Hf", "count": 1, "place_Å": "-1.21 1.03 -1.62", "from_the_nearest_atom_with_the_most_spin_Å": 2.27, "neighbours": "6 O at 2.04 to 2.27 Å and 1 C at 2.27 Å", "spin_on_each_atom": {"HSE06": 0.093, "DD-PBE0": 0.092, "r²SCAN": 0.091, "PBEsol": 0.083}, "spin_in_its_sphere_in_HSE06": {"s": 0.004, "p": 0.01, "d": 0.074}, "isotropic_a_MHz": {"HSE06": 138, "DD-PBE0": 135, "r²SCAN": 130, "PBEsol": 108}, "axial_b_MHz": {"HSE06": 18.1, "DD-PBE0": 18.1, "r²SCAN": 17.5, "PBEsol": 17.1}, "principal_values_in_HSE06_MHz": [174, 120, 118], "axis_of_b_in_HSE06": "0.59 -0.43 0.68"}, {"nucleus": "¹⁷⁷Hf", "count": 1, "place_Å": "-1.64 -1.09 0.94", "from_the_nearest_atom_with_the_most_spin_Å": 2.18, "neighbours": "6 O at 2.05 to 2.29 Å and 1 C at 2.18 Å", "spin_on_each_atom": {"HSE06": 0.018, "DD-PBE0": 0.018, "r²SCAN": 0.016, "PBEsol": 0.018}, "spin_in_its_sphere_in_HSE06": {"s": 0.001, "p": 0.002, "d": 0.009}, "isotropic_a_MHz": {"HSE06": 36.3, "DD-PBE0": 36.3, "r²SCAN": 31.7, "PBEsol": 33.2}, "axial_b_MHz": {"HSE06": 5.32, "DD-PBE0": 5.34, "r²SCAN": 5.25, "PBEsol": 5.22}, "principal_values_in_HSE06_MHz": [46.9, 32.0, 29.9], "axis_of_b_in_HSE06": "0.93 0.26 -0.24"}, {"nucleus": "¹⁷O", "count": 1, "place_Å": "-0.51 -0.07 2.63", "from_the_nearest_atom_with_the_most_spin_Å": 2.68, "neighbours": "4 Hf at 2.12 to 2.29 Å", "spin_on_each_atom": {"HSE06": 0.035, "DD-PBE0": 0.035, "r²SCAN": 0.037, "PBEsol": 0.042}, "spin_in_its_sphere_in_HSE06": {"s": 0.002, "p": 0.025}, "isotropic_a_MHz": {"HSE06": -18.1, "DD-PBE0": -17.9, "r²SCAN": -20.4, "PBEsol": -16.3}, "core's_part_of_a_in_HSE06_MHz": 4.01, "axial_b_MHz": {"HSE06": -5.29, "DD-PBE0": -5.37, "r²SCAN": -5.82, "PBEsol": -6.22}, "principal_values_in_HSE06_MHz": [-28.7, -12.9, -12.7], "axis_of_b_in_HSE06": "-0.33 0.22 0.92", "quadrupole_coupling_eQVzz/h_MHz": {"HSE06": -0.76, "DD-PBE0": -0.76, "r²SCAN": -0.79, "PBEsol": -0.78}, "η_in_HSE06": 0.65}, {"nucleus": "¹⁷⁷Hf", "count": 1, "place_Å": "0.99 -1.53 -1.23", "from_the_nearest_atom_with_the_most_spin_Å": 2.2, "neighbours": "6 O at 2.08 to 2.24 Å and 1 C at 2.20 Å", "spin_on_each_atom": {"HSE06": -0.001, "DD-PBE0": 0.0, "r²SCAN": -0.003, "PBEsol": 0.002}, "spin_in_its_sphere_in_HSE06": {"s": -0.001, "p": -0.001, "d": -0.003}, "isotropic_a_MHz": {"HSE06": -19.3, "DD-PBE0": -18.9, "r²SCAN": -24.6, "PBEsol": -15.6}, "axial_b_MHz": {"HSE06": -0.76, "DD-PBE0": -0.75, "r²SCAN": -0.94, "PBEsol": -0.49}, "principal_values_in_HSE06_MHz": [-20.8, -18.8, -18.2], "axis_of_b_in_HSE06": "-0.54 0.81 0.25"}, {"nucleus": "¹⁷O", "count": 1, "place_Å": "0.36 -0.07 -2.67", "from_the_nearest_atom_with_the_most_spin_Å": 2.69, "neighbours": "4 Hf at 2.15 to 2.22 Å", "spin_on_each_atom": {"HSE06": 0.03, "DD-PBE0": 0.03, "r²SCAN": 0.032, "PBEsol": 0.037}, "spin_in_its_sphere_in_HSE06": {"s": 0.001, "p": 0.021}, "isotropic_a_MHz": {"HSE06": -9.82, "DD-PBE0": -9.61, "r²SCAN": -11.8, "PBEsol": -7.82}, "core's_part_of_a_in_HSE06_MHz": 3.52, "axial_b_MHz": {"HSE06": -4.79, "DD-PBE0": -4.86, "r²SCAN": -5.22, "PBEsol": -5.68}, "principal_values_in_HSE06_MHz": [-19.4, -5.11, -4.94], "axis_of_b_in_HSE06": "0.08 -0.05 1.00", "quadrupole_coupling_eQVzz/h_MHz": {"HSE06": -0.74, "DD-PBE0": -0.73, "r²SCAN": -0.71, "PBEsol": -0.69}, "η_in_HSE06": 0.3}, {"nucleus": "¹⁷O", "count": 1, "place_Å": "1.76 -2.22 0.67", "from_the_nearest_atom_with_the_most_spin_Å": 2.91, "neighbours": "3 Hf at 2.04 to 2.15 Å", "spin_on_each_atom": {"HSE06": 0.027, "DD-PBE0": 0.027, "r²SCAN": 0.028, "PBEsol": 0.031}, "spin_in_its_sphere_in_HSE06": {"s": 0.001, "p": 0.019}, "isotropic_a_MHz": {"HSE06": -8.53, "DD-PBE0": -8.34, "r²SCAN": -9.64, "PBEsol": -6.82}, "core's_part_of_a_in_HSE06_MHz": 3.21, "axial_b_MHz": {"HSE06": -4.13, "DD-PBE0": -4.17, "r²SCAN": -4.42, "PBEsol": -4.57}, "principal_values_in_HSE06_MHz": [-16.8, -4.46, -4.35], "axis_of_b_in_HSE06": "-0.64 0.77 0.02", "quadrupole_coupling_eQVzz/h_MHz": {"HSE06": -0.76, "DD-PBE0": -0.72, "r²SCAN": -0.61, "PBEsol": -0.57}, "η_in_HSE06": 0.71}, {"nucleus": "¹⁷O", "count": 1, "place_Å": "-0.58 2.59 -0.25", "from_the_nearest_atom_with_the_most_spin_Å": 2.66, "neighbours": "4 Hf at 2.13 to 2.27 Å", "spin_on_each_atom": {"HSE06": 0.025, "DD-PBE0": 0.025, "r²SCAN": 0.026, "PBEsol": 0.029}, "spin_in_its_sphere_in_HSE06": {"s": 0.001, "p": 0.019}, "isotropic_a_MHz": {"HSE06": -8.05, "DD-PBE0": -7.84, "r²SCAN": -8.9, "PBEsol": -5.77}, "core's_part_of_a_in_HSE06_MHz": 3.17, "axial_b_MHz": {"HSE06": -4.31, "DD-PBE0": -4.36, "r²SCAN": -4.5, "PBEsol": -4.77}, "principal_values_in_HSE06_MHz": [-16.7, -3.97, -3.5], "axis_of_b_in_HSE06": "-0.52 0.81 -0.29", "quadrupole_coupling_eQVzz/h_MHz": {"HSE06": -0.73, "DD-PBE0": -0.72, "r²SCAN": -0.69, "PBEsol": -0.73}, "η_in_HSE06": 0.53}], "agreement_between_methods": {"about": "Each is against HSE06. The overlap is 1 − Σ|s − s′|/Σ(|s| + |s′|) over all atoms, and is 1 where their spins are the same. The counts and the mean are over the shells above that have a principal value of 5 MHz or more in HSE06, and the mean is of the changes' sizes, in the principal value whose axis lies nearest to that of HSE06's largest. DD-PBE0 has nearly HSE06's share of exact exchange in this host, so their agreement is little test.", "DD-PBE0": {"overlap_of_the_atoms'_spins": 1.0, "shells_with_the_same_sign_of_a": "8 of 8", "same_strongest_shell": true, "mean_change_in_the_largest_principal_value_percent": 1}, "r²SCAN": {"overlap_of_the_atoms'_spins": 0.98, "shells_with_the_same_sign_of_a": "8 of 8", "same_strongest_shell": false, "mean_change_in_the_largest_principal_value_percent": 15}, "PBEsol": {"overlap_of_the_atoms'_spins": 0.93, "shells_with_the_same_sign_of_a": "8 of 8", "same_strongest_shell": true, "mean_change_in_the_largest_principal_value_percent": 8}}, "host_crystal": {"space_group": "P2_1/c", "primitive_cell_Å": ["5.1136 0.0000 -0.0068", "0.0000 5.1816 0.0000", "-0.8647 0.0000 5.2237"], "supercell_matrix": [[-1, 2, -1], [1, 2, 1], [2, -1, -1]], "nearest_image_Å": 12.4}, "run_times": ["a rough start in PBEsol or PBEsol+U, an HSE06 relaxation, and the couplings in HSE06 and then in the three other methods, in VASP (144 atoms): 4,818 s on 16 vCPUs (AMD EPYC)."]}